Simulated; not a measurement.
{"formula": "C12H14AgN3O3S", "space_group": "Pc", "property": "Bader charges", "method": {"name": "r²SCAN+rVV10, with Bader's analysis of the density", "program": "our DFT code", "known_error": "In our tests on over 100 crystals, our DFT code's and VASP's mean charges of an element differed by 0.01 e in the median, and by about 0.3 e at most, in perchlorates, where our DFT code's match a calculation with all the electrons."}, "notes": ["Sites are numbered by element in the order of the structure's list, and are given only where an element's atoms differ by 0.05 e or more.", "A Bader charge is not an oxidation state: in a salt it's usually smaller, and in an alloy it also counts how the atoms share the space.", "Our own script averages the atoms' charges, and gives any maximum of the density on a bond between two like atoms of a non-metal or metalloid to those atoms.", "The remaining notes are on the crystal's structure and ground state.", "r²SCAN+rVV10 puts Cu's and Ag's filled d levels too high, so such a compound's gap is typically 0.6 to 1.1 eV too narrow, and can close."], "values": {"mean_charges_e": {"Ag": 0.64, "C": 0.19, "O": -1.41, "N": -1.28, "H": 0.13, "S": 3.39}, "charges_of_unlike_sites_e": {"C1": -0.03, "C2": 0.42, "C3": -0.03, "C4": 0.55, "C5": 0.55, "C6": -0.03, "C7": -0.03, "C8": 0.56, "C9": 0.55, "C10": -0.02, "C11": -0.2, "C12": -0.03, "H1": 0.47, "H2": 0.48, "H3": 0.07, "H4": 0.1, "H5": 0.09, "H6": 0.03, "H7": 0.12, "H8": 0.05, "H9": 0.07, "H10": 0.1, "H11": 0.02, "H12": 0.08, "H13": 0.05, "H14": 0.08}, "mean_basin_volumes_Å3": {"Ag": 22.0, "C": 9.6, "O": 17.5, "N": 13.1, "H": 5.8, "S": 5.0}}, "structure": {"cell": {"a": 8.451, "b": 7.373, "c": 12.483, "beta": 124.88}, "sites": [["Ag", "2a", -0.0013, 0.0388, 0.0011], ["C", "2a", 0.268, 0.3189, 0.6356], ["C", "2a", 0.3046, 0.1721, 0.9394], ["C", "2a", 0.346, 0.3579, 0.9612], ["C", "2a", 0.3846, 0.1547, 0.7037], ["C", "2a", 0.3957, 0.1531, 0.2375], ["C", "2a", 0.4572, 0.0472, 1.0005], ["C", "2a", 0.5351, 0.417, 0.0371], ["C", "2a", 0.5844, 0.1594, 0.7919], ["C", "2a", 0.596, 0.1488, 0.3241], ["C", "2a", 0.6463, 0.1076, 0.0771], ["C", "2a", 0.6865, 0.2928, 0.0938], ["C", "2a", 0.7122, 0.3141, 0.3899], ["O", "2a", 0.0462, 0.2627, 0.2922], ["O", "2a", 0.9177, 0.436, 0.7027], ["O", "2a", 0.9773, 0.3496, 0.0809], ["N", "2a", 0.1142, 0.1146, 0.8634], ["N", "2a", 0.2915, 0.0042, 0.1785], ["N", "2a", 0.6883, 0.0106, 0.8516], ["H", "2a", 0.0229, 0.2114, 0.7998], ["H", "2a", 0.0921, -0.0116, 0.8235], ["H", "2a", 0.1883, 0.3028, 0.5296], ["H", "2a", 0.2282, 0.4544, 0.9167], ["H", "2a", 0.1618, 0.3414, 0.6578], ["H", "2a", 0.3584, 0.4391, 0.6636], ["H", "2a", 0.3154, 0.2782, 0.2157], ["H", "2a", 0.425, 0.0969, 0.4856], ["H", "2a", 0.5675, 0.4393, 0.553], ["H", "2a", 0.6633, 0.286, 0.8165], ["H", "2a", 0.6202, 0.4328, 0.3638], ["H", "2a", 0.8137, 0.3383, 0.3636], ["H", "2a", 0.7636, 0.01, 0.1224], ["H", "2a", 0.7973, 0.2992, 0.4961], ["S", "2a", 0.9254, 0.373, 0.1742]], "relaxed_in": "r²SCAN+rVV10", "starting_structure": "a measured one from the Crystallography Open Database"}, "ground_state": {"method": "r²SCAN+rVV10", "program": "our DFT code", "energy_above_hull_meV_per_atom": 204, "magnetic_order": "none"}, "notes_on_the_results": {"notes": ["The remaining notes are on the crystal's structure and ground state.", "Its volume ends 6% smaller than in the measured structure from which it began. The calculation leaves out thermal and zero-point expansion."]}, "run_times": {"this_property": ["Our DFT code, r²SCAN+rVV10 single point with Bader charges (68 atoms, 75 k-points): 45 s on 16 vCPUs (AMD EPYC)."]}}